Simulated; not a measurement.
{"formula": "Fe2V4O13", "space_group": "P2_1/c", "property": "electric field gradients and quadrupole couplings", "method": {"name": "r²SCAN+U (U = 2.5 eV on Fe and 1 eV on V)", "program": "dft", "known_error": "In our tests on 74 crystals, none a known magnet or with a U, 83 quadrupole couplings lay typically 10% from the measured ones, but small ones can be far off, and in four salts with nearly degenerate d orbitals Fe's Mössbauer splittings were mostly 1.6 to 3 times too large."}, "notes": ["The gradients are for atoms at rest. Vzz is the tensor's principal value of largest size. A coupling is the size of eQVzz/h, for the isotope's tabulated quadrupole moment Q (Stone, IAEA, INDC(NDS)-0833, 2021). A site's number counts its element's sites in the structure's order.", "The gradients are those of the magnetic state, whose order, uneven filling of the orbitals or slight distortion can give a site a gradient or an asymmetry that the structure's symmetry forbids. Where it makes a site's atoms differ, the largest is given. An NQR line leaves out the hyperfine field of that order, which would split it.", "The remaining notes are on the crystal's structure and ground state.", "In our tests on oxides, the gap in r²SCAN with a U missed measured ones by 0.5 eV on average, and was about as often too wide as too narrow.", "r²SCAN+U can choose the wrong magnetic order, or give one to a crystal that really has none."], "caution": "Some of these results are doubtful; see the notes after them.", "values": {"sites": {"Fe1": {"Vzz_1e21_V_per_m2": -0.68, "asymmetry": 0.86}, "Fe2": {"Vzz_1e21_V_per_m2": 1.54, "asymmetry": 0.4}, "V1": {"Vzz_1e21_V_per_m2": -1.26, "asymmetry": 0.38, "Vzz_axis": "towards a neighbouring O", "isotope": "51V", "quadrupole_coupling_size_MHz": 1.58, "highest_NQR_line_MHz": 0.333}, "V2": {"Vzz_1e21_V_per_m2": 3.65, "asymmetry": 0.72, "Vzz_axis": "at 85° to its shortest bond (to O)", "isotope": "51V", "quadrupole_coupling_size_MHz": 4.59, "highest_NQR_line_MHz": 0.929}, "V3": {"Vzz_1e21_V_per_m2": 3.32, "asymmetry": 0.37, "Vzz_axis": "towards a neighbouring O", "isotope": "51V", "quadrupole_coupling_size_MHz": 4.18, "highest_NQR_line_MHz": 0.882}, "V4": {"Vzz_1e21_V_per_m2": -1.62, "asymmetry": 0.56, "Vzz_axis": "towards a neighbouring O", "isotope": "51V", "quadrupole_coupling_size_MHz": 2.03, "highest_NQR_line_MHz": 0.421}, "O1": {"Vzz_1e21_V_per_m2": -3.64, "asymmetry": 0.69, "isotope": "17O", "quadrupole_coupling_size_MHz": 2.25, "highest_NQR_line_MHz": 0.626}, "O2": {"Vzz_1e21_V_per_m2": 3.69, "asymmetry": 0.44, "isotope": "17O", "quadrupole_coupling_size_MHz": 2.28, "highest_NQR_line_MHz": 0.661}, "O3": {"Vzz_1e21_V_per_m2": 3.96, "asymmetry": 0.56, "isotope": "17O", "quadrupole_coupling_size_MHz": 2.45, "highest_NQR_line_MHz": 0.698}, "O4": {"Vzz_1e21_V_per_m2": 3.14, "asymmetry": 0.53, "isotope": "17O", "quadrupole_coupling_size_MHz": 1.94, "highest_NQR_line_MHz": 0.555}, "O5": {"Vzz_1e21_V_per_m2": 3.4, "asymmetry": 0.83, "isotope": "17O", "quadrupole_coupling_size_MHz": 2.1, "highest_NQR_line_MHz": 0.572}, "O6": {"Vzz_1e21_V_per_m2": 4.42, "asymmetry": 0.49, "isotope": "17O", "quadrupole_coupling_size_MHz": 2.74, "highest_NQR_line_MHz": 0.786}, "O7": {"Vzz_1e21_V_per_m2": 2.98, "asymmetry": 0.74, "isotope": "17O", "quadrupole_coupling_size_MHz": 1.85, "highest_NQR_line_MHz": 0.51}, "O8": {"Vzz_1e21_V_per_m2": 3.34, "asymmetry": 0.78, "isotope": "17O", "quadrupole_coupling_size_MHz": 2.07, "highest_NQR_line_MHz": 0.567}, "O9": {"Vzz_1e21_V_per_m2": 3.5, "asymmetry": 0.67, "isotope": "17O", "quadrupole_coupling_size_MHz": 2.17, "highest_NQR_line_MHz": 0.605}, "O10": {"Vzz_1e21_V_per_m2": 3.25, "asymmetry": 0.44, "isotope": "17O", "quadrupole_coupling_size_MHz": 2.01, "highest_NQR_line_MHz": 0.584}, "O11": {"Vzz_1e21_V_per_m2": 3.89, "asymmetry": 0.53, "isotope": "17O", "quadrupole_coupling_size_MHz": 2.41, "highest_NQR_line_MHz": 0.688}, "O12": {"Vzz_1e21_V_per_m2": 4.83, "asymmetry": 0.28, "isotope": "17O", "quadrupole_coupling_size_MHz": 2.99, "highest_NQR_line_MHz": 0.884}, "O13": {"Vzz_1e21_V_per_m2": -3.81, "asymmetry": 0.51, "isotope": "17O", "quadrupole_coupling_size_MHz": 2.36, "highest_NQR_line_MHz": 0.677}}}, "structure": {"cell": {"a": 8.359, "b": 9.421, "c": 14.614, "beta": 102.63}, "sites": [["Fe", "4e", 0.193, 0.0006, 0.0073], ["Fe", "4e", 0.3052, 0.0011, 0.4837], ["V", "4e", 0.0418, 0.7097, 0.0919], ["V", "4e", 0.1405, 0.7405, 0.8239], ["V", "4e", 0.2538, 0.2237, 0.6721], ["V", "4e", 0.4683, 0.2134, 0.9057], ["O", "4e", 0.0084, 0.6178, 0.5464], ["O", "4e", 0.0571, 0.1668, 0.6845], ["O", "4e", 0.1386, 0.6157, 0.0243], ["O", "4e", 0.1414, 0.1371, 0.4116], ["O", "4e", 0.1602, 0.6155, 0.3902], ["O", "4e", 0.1579, 0.7136, 0.2093], ["O", "4e", 0.2326, 0.1156, 0.125], ["O", "4e", 0.28, 0.6196, 0.8702], ["O", "4e", 0.319, 0.1128, 0.6006], ["O", "4e", 0.3469, 0.6399, 0.5763], ["O", "4e", 0.3496, 0.116, 0.9588], ["O", "4e", 0.3872, 0.2245, 0.7834], ["O", "4e", 0.493, 0.1151, 0.4527]], "relaxed_in": "r²SCAN+U (U = 2.5 eV on Fe and 1 eV on V)", "starting_structure": "a measured one from the Crystallography Open Database"}, "ground_state": {"method": "r²SCAN+U", "program": "dft", "energy_above_hull_meV_per_atom": 0, "magnetic_order": "antiferromagnetic"}, "notes_on_the_results": {"notes": ["By Löwdin's projections, V2's d orbitals hold 3.21 electrons, and dxy + dx²−y² − (dxz + dyz)/2 − dz² is +0.17, with z along the axis of Vzz; V3's d orbitals hold 3.21 electrons, and dxy + dx²−y² − (dxz + dyz)/2 − dz² is +0.13, with z along the axis of Vzz; V4's d orbitals hold 3.21 electrons, and dxy + dx²−y² − (dxz + dyz)/2 − dz² is −0.05, with z along the axis of Vzz. These counts move charge from anions to cations, so they compare only between sites with like neighbours, and to about 0.03 electron. A positive imbalance makes Vzz more positive, but uneven p orbitals, which aren't counted, often outweigh it.", "Where the asymmetry is near 1, Vzz's sign and axis say little."]}, "run_times": {"this_property": ["r²SCAN+U single point with electric field gradients (76 atoms, 36 k-points, spin-polarised): 7.2 min on 16 vCPUs (AMD EPYC).", "r²SCAN+U single point (76 atoms, 36 k-points, spin-polarised): 11 min on 16 vCPUs (AMD EPYC).", "Together these used 4.9 vCPU-hours."]}}